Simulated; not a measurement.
{"formula": "CdAl4As4Se", "space_group": "R3m", "property": "relaxed structure and formation energy", "method": {"name": "r²SCAN", "program": "dft", "known_error": "On compounds other than oxides and halides in our tests, it missed measured formation enthalpies by 0.06 eV per atom and volumes by 1.6% on average. Its competing phases and elements may have used one too. Put on one zero, their energies agreed within 0.13 meV per atom in nine of ten, but about one magnetic run in fifty ended in another state."}, "notes": ["A learned potential took the relaxation's first steps, and DFT finished it. No distortion of lower symmetry was looked for, except any that an order of spins or orbitals brings, so the crystal may be unstable against one.", "The hull is built from a list of measured and predicted phases of these elements, in the same method. Most of those were relaxed by a learned potential and then loosely by DFT, which in a few left the potential's cell as it was.", "A label such as Al1 counts that element's sites, in the structure's order.", "Our list of phases has no other structure of this formula, so none was compared.", "The gap in r²SCAN is typically 20 to 30% too narrow, by our tests."], "structure": {"cell": {"a": 4.05, "c": 50.354}, "sites": [["Cd", "3a", 0, 0, 0], ["Al", "3a", 0, 0, 0.1964], ["Al", "3a", 0, 0, 0.4], ["Al", "3a", 0, 0, 0.5944], ["Al", "3a", 0, 0, 0.7982], ["As", "3a", 0, 0, 0.0512], ["As", "3a", 0, 0, 0.2455], ["As", "3a", 0, 0, 0.4491], ["As", "3a", 0, 0, 0.8473], ["Se", "3a", 0, 0, 0.642]], "relaxed_in": "r²SCAN", "before_relaxation": {"source": "a calculated one, made by putting other elements into a structure from the Materials Project or the Crystallography Open Database and relaxing it with the learned potential PET-OMat", "space_group": "R3m", "cell": {"a": 4.1, "c": 50.699}, "sites": [["Cd", "3a", 0, 0, 0], ["Al", "3a", 0, 0, 0.1964], ["Al", "3a", 0, 0, 0.4002], ["Al", "3a", 0, 0, 0.5946], ["Al", "3a", 0, 0, 0.7983], ["As", "3a", 0, 0, 0.0513], ["As", "3a", 0, 0, 0.2457], ["As", "3a", 0, 0, 0.4493], ["As", "3a", 0, 0, 0.8475], ["Se", "3a", 0, 0, 0.6422]]}}, "values": {"formation_energy_eV_per_atom": -0.643, "energy_above_hull_meV_per_atom": 11, "cohesive_energy_eV_per_atom": 3.59, "band_gap_eV": 1.94, "gap_is_direct": false, "least_direct_gap_eV": 2.07, "density_g_per_cm3": 4.17, "volume_Å3_per_atom": 23.85, "magnetic_order": "none", "dimensions_of_bonding": 3, "is_polar": true, "nearest_neighbours_Å": {"Al–Se": 2.4, "Al–As": 2.46, "Cd–As": 2.58}, "neighbours": {"Cd": "1 As at 2.58 Å and 3 Se at 2.65 Å [CdAsSe₃ tetrahedron, angles 100 to 118°]", "Al1, Al2 and Al4": "4 As at 2.46 to 2.47 Å [AlAs₄ tetrahedron]", "Al3": "1 Se at 2.40 Å and 3 As at 2.47 Å [AlSeAs₃ tetrahedron]", "As1": "3 Al at 2.46 Å and 1 Cd at 2.58 Å", "As2, As3 and As4": "4 Al at 2.47 Å", "Se": "1 Al at 2.40 Å and 3 Cd at 2.65 Å"}, "lowest_mixture_of_other_formulas": [{"formula": "AlAs", "space_group": "F-43m", "share_of_atoms": 0.8, "formation_energy_eV_per_atom": -0.626, "structure_is_from": "the Materials Project"}, {"formula": "CdSe", "space_group": "P6_3mc", "share_of_atoms": 0.2, "formation_energy_eV_per_atom": -0.765, "structure_is_from": "the Materials Project"}], "energy_above_that_mixture_meV_per_atom": 11}, "notes_on_the_results": {"notes": ["Through its 1 As and 3 Se, Cd shares corners with 6 Cd (Cd–Se–Cd 100°) and 6 Al. Through their 4 As, Al1 and Al4 each share corners with 12 Al (Al–As–Al 109 to 110°). Through its 4 As, Al2 shares corners with 3 Cd and 9 Al (Al–As–Al 109 to 110°). Through its 3 As and 1 Se, Al3 shares corners with 3 Cd and 9 Al (Al–As–Al 109 to 110°).", "The formation energy is relative to hcp Cd, fcc Al, black As (not its usual form) and trigonal Se.", "No moments survive from a start with parallel spins.", "The band gap is indirect, from Γ to the zone-boundary point k = (0, 0.5, 1). The least direct gap lies at Γ. Here k is in the reciprocal axes of the conventional cell."]}, "run_times": {"relaxation_and_ground_state": ["The learned potential PET-MAD, first guess at the structure, which DFT may not use (10 atoms): 14 s on 4 vCPUs (AMD EPYC).", "r²SCAN single point, 2 runs (10 atoms): 15 s (196 k-points) and 16 s (49 k-points, spin-polarised) on 4 vCPUs (AMD EPYC).", "r²SCAN relaxation (10 atoms, 49 k-points, 5 steps): 14 s on 4 vCPUs (AMD EPYC).", "r²SCAN single point with band energies, 2 runs (10 atoms, 49 k-points): 10 s (bands at 8 k-points) and 21 s (bands at 28 k-points) on 4 vCPUs (AMD EPYC).", "Together these used 6.0 vCPU-minutes."]}}